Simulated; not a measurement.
{"formula": "ZrTaSn", "space_group": "P4/nmm", "property": "electric field gradients and quadrupole couplings", "method": {"name": "r²SCAN", "program": "dft", "known_error": "In our tests on 74 crystals, 83 quadrupole couplings of various elements lay typically 10% from the measured ones, and within 25% four times in five, though small ones can be far off."}, "notes": ["The gradients are for atoms at rest. Vzz is the tensor's principal value of largest size. A coupling is the size of eQVzz/h, for the isotope's tabulated quadrupole moment Q (Stone, IAEA, INDC(NDS)-0833, 2021).", "Spin–orbit coupling is left out, which can move the gradients at and beside Ta and Sn. In our tests it moved some heavy elements' by next to nothing, and Bi's in Bi₂Se₃ by over half."], "caution": "Some of these results are doubtful; see the notes after them.", "values": {"sites": {"Zr": {"Vzz_1e21_V_per_m2": -5.48, "asymmetry": 0.0, "isotope": "91Zr", "quadrupole_coupling_size_MHz": 23.3, "highest_NQR_line_MHz": 7.0}, "Ta": {"Vzz_1e21_V_per_m2": 8.72, "asymmetry": 0.0, "Vzz_axis": "along c", "isotope": "181Ta", "quadrupole_coupling_size_MHz": 668, "highest_NQR_line_MHz": 143}, "Sn": {"Vzz_1e21_V_per_m2": -4.06, "asymmetry": 0.0}}}, "structure": {"origin_choice": 2, "cell": {"a": 4.009, "c": 7.888}, "sites": [["Zr", "2c", 0.25, 0.25, 0.3595], ["Ta", "2a", 0.75, 0.25, 0], ["Sn", "2c", 0.25, 0.25, 0.7342]], "relaxed_in": "r²SCAN", "starting_structure": "a guess, made by putting other elements into a known structure and scaling its cell"}, "ground_state": {"method": "r²SCAN", "program": "dft", "energy_above_hull_meV_per_atom": 41, "magnetic_order": "none"}, "notes_on_the_results": {"notes": ["By Löwdin's projections, Ta's d orbitals hold 4.15 electrons, and dxy + dx²−y² − (dxz + dyz)/2 − dz² is +0.15, with z along the axis of Vzz. These counts move charge from anions to cations, so they compare only between sites with like neighbours, and to about 0.03 electron. A positive imbalance makes Vzz more positive, but uneven p orbitals, which aren't counted, often outweigh it.", "At Zr and Sn, a coarser mesh of k-points may change the gradient by up to a quarter, or by 0.04 × 10²¹ V/m² where it is small."]}, "run_times": {"this_property": ["r²SCAN single point with electric field gradients (6 atoms, 3,150 k-points): 13 s on 16 vCPUs (Intel Xeon).", "r²SCAN single point with electric field gradients (6 atoms, 1,440 k-points): 38 s on 4 vCPUs (Intel Xeon).", "r²SCAN single point (6 atoms, 720 k-points): 25 s on 4 vCPUs (Intel Xeon).", "Together these used 7.7 vCPU-minutes."]}}